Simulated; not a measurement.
{"formula": "In2S3", "space_group": "Cmc2_1", "property": "Raman spectrum", "method": {"name": "harmonic modes at Γ, from force constants by displacements in r²SCAN+rVV10, and Born charges and Raman tensors by perturbation theory in r²SCAN, with Placzek's formula for a powder's areas at 532 nm and 300 K, off resonance", "program": "The DFT code, with our own scripts for the modes, their symmetries and their areas", "known_error": "In our tests on 40 insulators, half of 110 measured Raman lines were met within 1.4%, and nine in ten within 7%; the line of largest area was the one that is measured strongest in 8 of 10 crystals (whose spectra we took from memory), and no efficiency was set against a measured one."}, "notes": ["Strongest means of largest area. Widths aren't calculated, and a narrow line may stand taller.", "Only a few kinds of bond are examined in naming a mode's motion, so it may also stretch others.", "The remaining notes are on the crystal's structure and ground state.", "The gap in r²SCAN+rVV10 is typically 20 to 30% too narrow, by our tests."], "caution": "Some of these results are doubtful; see the notes after them.", "structure": {"cell": {"a": 3.947, "b": 18.92, "c": 6.377}, "sites": [["In", "4a", 0, 0.1125, 0], ["In", "4a", 0, 0.3326, 0.0503], ["S", "4a", 0, 0.1019, 0.3769], ["S", "4a", 0, 0.2262, 0.7887], ["S", "4a", 0, 0.4382, 0.3229]], "relaxed_in": "r²SCAN+rVV10", "starting_structure": "a calculated one from the Alexandria database"}, "values": {"lines_allowed_by_symmetry": 27, "strongest_line_cm-1": 106, "strongest_line_percent_of_area": 24, "strongest_line_efficiency_1e-9_per_cm_per_sr": 1000, "total_efficiency_1e-9_per_cm_per_sr": 4400, "lines": [{"frequency_cm-1": 41, "symmetry": "A2", "area_percent_of_strongest": null, "kinetic_energy_and_motion": "In 80%, S 20%"}, {"frequency_cm-1": 43, "symmetry": "A1", "area_percent_of_strongest": null, "kinetic_energy_and_motion": "In 80%, S 20%"}, {"frequency_cm-1": 49, "symmetry": "B2", "area_percent_of_strongest": null, "kinetic_energy_and_motion": "In 73%, S 27%"}, {"frequency_cm-1": 71, "symmetry": "A2", "area_percent_of_strongest": 1, "kinetic_energy_and_motion": "In 86%"}, {"frequency_cm-1": 78, "symmetry": "B2", "area_percent_of_strongest": 5, "kinetic_energy_and_motion": "In 85%"}, {"frequency_cm-1": 78, "symmetry": "B1", "area_percent_of_strongest": 11, "kinetic_energy_and_motion": "In 85%"}, {"frequency_cm-1": 106, "symmetry": "A1", "area_percent_of_strongest": 100, "kinetic_energy_and_motion": "In 81%, S 19%"}, {"frequency_cm-1": 113, "symmetry": "A1", "area_percent_of_strongest": 33, "kinetic_energy_and_motion": "In 71%, S 29%"}, {"frequency_cm-1": 157, "symmetry": "B2", "area_percent_of_strongest": "<1", "kinetic_energy_and_motion": "In 77%, S 23%"}, {"frequency_cm-1": 161, "symmetry": "B1", "area_percent_of_strongest": 18, "kinetic_energy_and_motion": "S 90%; stretches In–S"}, {"frequency_cm-1": 173, "symmetry": "A2", "area_percent_of_strongest": "<1", "kinetic_energy_and_motion": "S 99%"}, {"frequency_cm-1": 184, "symmetry": "A1", "area_percent_of_strongest": 2, "kinetic_energy_and_motion": "S 96%; stretches In–S"}, {"frequency_cm-1": 199, "symmetry": "A1", "area_percent_of_strongest": 33, "kinetic_energy_and_motion": "S 79%, In 21%; stretches In–S"}, {"frequency_cm-1": 211, "symmetry": "B2", "area_percent_of_strongest": 2, "kinetic_energy_and_motion": "S 88%"}, {"frequency_cm-1": 221, "symmetry": "B2", "area_percent_of_strongest": 6, "kinetic_energy_and_motion": "S 67%, In 33%"}, {"frequency_cm-1": 236, "symmetry": "B1", "area_percent_of_strongest": 14, "kinetic_energy_and_motion": "S 81%, In 19%; stretches In–S"}, {"frequency_cm-1": 243, "symmetry": "A1", "area_percent_of_strongest": 32, "kinetic_energy_and_motion": "S 65%, In 35%"}, {"frequency_cm-1": 244, "symmetry": "A2", "area_percent_of_strongest": 5, "kinetic_energy_and_motion": "S 82%, In 18%; stretches In–S"}, {"frequency_cm-1": 257, "symmetry": "B2", "area_percent_of_strongest": 4, "kinetic_energy_and_motion": "S 90%; stretches In–S"}, {"frequency_cm-1": 287, "symmetry": "B2", "area_percent_of_strongest": 28, "kinetic_energy_and_motion": "S 75%, In 25%; stretches In–S"}, {"frequency_cm-1": 291, "symmetry": "A1", "area_percent_of_strongest": 96, "kinetic_energy_and_motion": "S 81%, In 19%"}, {"frequency_cm-1": 308, "symmetry": "A1", "area_percent_of_strongest": 11, "kinetic_energy_and_motion": "S 92%; stretches In–S"}, {"frequency_cm-1": 310, "symmetry": "B2", "area_percent_of_strongest": 3, "kinetic_energy_and_motion": "S 95%; stretches In–S"}, {"frequency_cm-1": 314, "symmetry": "A2", "area_percent_of_strongest": 2, "kinetic_energy_and_motion": "S 84%, In 16%; stretches In–S"}, {"frequency_cm-1": 315, "symmetry": "B1", "area_percent_of_strongest": 4, "kinetic_energy_and_motion": "S 85%; stretches In–S"}, {"frequency_cm-1": 360, "symmetry": "A1", "area_percent_of_strongest": 7, "kinetic_energy_and_motion": "S 88%; stretches In–S"}, {"frequency_cm-1": 360, "symmetry": "B2", "area_percent_of_strongest": 2, "kinetic_energy_and_motion": "S 90%; stretches In–S"}], "optical_modes_by_where_symmetry_allows_them": {"Raman": "5A2", "Raman and infrared": "9A1 + 4B1 + 9B2"}, "mean_electronic_permittivity": 6.24}, "measured": ["Measured on In2S3 (β, I41/amd): electronic permittivity 6.5 (300 K, n-type).", "Measured on In2S3 (I41/amd): electronic permittivity 6.5."], "ground_state": {"method": "r²SCAN+rVV10", "program": "dft", "energy_above_hull_meV_per_atom": 20, "magnetic_order": "none"}, "notes_on_the_results": {"notes": ["Its lines under 50 cm⁻¹ aren't counted among the strongest, in the shares or in the efficiencies. They lie close to the laser's own line, and their areas go nearly as the inverse square of an unsure frequency. As calculated, and in percent of the strongest line above 50 cm⁻¹, those areas are 25 at 41, 117 at 43 and 3 at 49 cm⁻¹.", "The line at 291 cm⁻¹ is 96% as strong as the strongest, so a small error could make them change places.", "In the vibration at 106 cm⁻¹, with the largest move of an atom taken as 0.1 Å, the first-order changes of length include −0.02 to +0.08 Å for In–S (2.41 to 2.73 Å long, and changing most at 2.62).", "For the three strongest lines above 50 cm⁻¹, the sites with at least 15% of the kinetic energy are: In2 (76%) in the A1 line at 106 cm⁻¹; S3 (77%) and In1 (16%) in the A1 line at 291 cm⁻¹; S2 (44%), S1 (29%) and In2 (16%) in the A1 line at 199 cm⁻¹. An element's sites are numbered in the structure's order.", "With a least direct gap of only 1.81 eV in r²SCAN+rVV10, the Raman strengths are rough, and in our test a gap of 1.2 eV gave ZnO the wrong strongest line. They grow fast as a gap narrows, so any error in the gap shows in them, and a laser of 2.33 eV that is near the real gap, or above it, gives other strengths, by resonance.", "Polar modes are given at their transverse frequencies, with only the Raman area that is scattered within about 15 cm⁻¹ of those. Their longitudinal and oblique waves scatter at other frequencies, up to 381 cm⁻¹, and are left out of the lines, the total and the shares.", "In its harmonic spectrum, by frozen waves, a mode at Γ or on the zone's boundary is too soft, beside the calculation's noise, to be sure of its frequency or that it's real.", "The remaining notes are on the crystal's structure and ground state.", "The crystal lies 20 meV per atom above another structure of this formula, a measured one (COD 4000813) in space group I4_1/amd."]}, "run_times": {"this_property": ["r²SCAN+rVV10 finite-difference Γ-point phonons with their ground state (10 atoms, 60 k-points): 48 s on 16 vCPUs (AMD EPYC).", "r²SCAN DFPT permittivity and Born charges with their ground state (10 atoms, 60 k-points, further k-points of its own for the field's response): 35 s on 16 vCPUs (AMD EPYC).", "r²SCAN DFPT Raman tensors and χ⁽²⁾ with their ground state (10 atoms, 36 k-points, 288-point k-mesh for the density and further k-points of its own for the field's response): 2.9 min on 16 vCPUs (AMD EPYC).", "Together these used 69 vCPU-minutes."]}}